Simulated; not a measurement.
{"formula": "NiGaAl", "space_group": "Pnma", "property": "relaxed structure and formation energy", "method": {"name": "r²SCAN", "program": "dft", "known_error": "On alloys and other crystals with few anions or none in our tests, it missed measured formation enthalpies by 0.05 eV per atom and volumes by 1.5% on average. Its competing phases and elements may have used any of our builds. Put on one zero, their energies agreed within 0.13 meV per atom in nine of ten, but about one magnetic run in fifty ended in another state."}, "notes": ["A learned potential took the relaxation's first steps, and DFT finished it. No distortion of lower symmetry was looked for, except any that an order of spins or orbitals brings, so the crystal may be unstable against one.", "The hull is built from a list of measured and predicted phases of these elements, in the same method. Most of those were relaxed by a learned potential and then loosely by DFT, which in a few left the potential's cell as it was.", "In our tests the cohesive energies of 22 transition metals missed by 0.4 eV per atom on average, and a compound carries its elements' errors in proportion.", "The states at the Fermi level are averaged over about 0.1 eV.", "The formation energy is relative to ferromagnetic fcc Ni, α-Ga and fcc Al.", "Our list of phases has no other structure of this formula, so none was compared."], "values": {"formation_energy_eV_per_atom": -0.418, "energy_above_hull_meV_per_atom": 62, "cohesive_energy_eV_per_atom": 4.11, "band_gap_eV": 0.0, "states_at_fermi_level_per_eV_per_atom": 0.35, "unenhanced_sommerfeld_coefficient_mJ_per_K2_per_mol_of_atoms": 0.81, "density_g_per_cm3": 5.88, "volume_Å3_per_atom": 14.64, "magnetic_order": "none", "dimensions_of_bonding": 3, "is_polar": false, "nearest_neighbours_Å": {"Ni–Ga": 2.39, "Ni–Al": 2.41}, "neighbours": {"Ni": "4 Ga (1 at 2.39, 1 at 2.40 and 2 at 2.49 Å), 4 Al (1 at 2.41, 1 at 2.42 and 2 at 2.46 Å) and 2 Ni at 2.67 Å", "Ga": "4 Ni (1 at 2.39, 1 at 2.40 and 2 at 2.49 Å) and 6 Al at 2.71 to 2.93 Å", "Al": "4 Ni (1 at 2.41, 1 at 2.42 and 2 at 2.46 Å) and 6 Ga at 2.71 to 2.93 Å"}, "shortest_distances_of_other_pairs_Å": {"Al–Al": 3.88, "Ga–Ga": 3.88}, "lowest_mixture_of_other_formulas": [{"formula": "Ni2Al3", "space_group": "P-3m1", "share_of_atoms": 0.556, "formation_energy_eV_per_atom": -0.64, "structure_is_from": "the Materials Project"}, {"formula": "Ni3Ga7", "space_group": "R-3m", "share_of_atoms": 0.37, "formation_energy_eV_per_atom": -0.337, "structure_is_from": "our own calculations"}, {"formula": "Ga", "share_of_atoms": 0.074}], "energy_above_that_mixture_meV_per_atom": 62}, "structure": {"cell": {"a": 7.765, "b": 3.989, "c": 5.67}, "sites": [["Ni", "4c", 0.1142, 0.25, 0.0033], ["Ga", "4c", 0.37, 0.25, 0.2402], ["Al", "4c", 0.3663, 0.25, 0.7565]], "relaxed_in": "r²SCAN", "before_relaxation": {"source": "a calculated one from the Alexandria database", "space_group": "Pnma", "cell": {"a": 7.841, "b": 4.041, "c": 5.728}, "sites": [["Ni", "4c", 0.1142, 0.25, 0.0019], ["Ga", "4c", 0.3713, 0.25, 0.2374], ["Al", "4c", 0.3646, 0.25, 0.7533]]}}, "notes_on_the_results": {"notes": ["No lower state came from starting with parallel spins."]}, "run_times": {"relaxation_and_ground_state": ["The learned potential PET-OMat, first guess at the structure, which DFT may not use (12 atoms): 8 s on 4 vCPUs (AMD EPYC).", "r²SCAN single point, 5 runs (12 atoms): from 11 s (48 k-points, spin-polarised) to 21 s (200 k-points, spin-polarised, light settings) on 4 vCPUs (AMD EPYC), summing to 77 s.", "r²SCAN relaxation, 2 runs (12 atoms): 11 s (210 k-points, 5 steps) and 20 s (500 k-points, 6 steps) on 16 vCPUs (AMD EPYC).", "r²SCAN single point with band energies (12 atoms, 240 k-points, bands at 240 k-points): 11 s on 16 vCPUs (AMD EPYC).", "Together these used 17 vCPU-minutes."]}}